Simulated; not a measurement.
{"formula": "PtAuGe3", "space_group": "C2/m", "property": "optical response and colour of a metal", "method": {"name": "r²SCAN", "program": "dft", "known_error": "In our tests on 21 metals, its reflectance near 633 nm missed the measured one by 4 percentage points in the median, but by 19 to 28 in copper, TiN and AuAl₂, and in an earlier test by 38 in VN."}, "notes": ["The spectrum is that of independent particles, without local fields or spin–orbit coupling. The free electrons' damping isn't calculated, but taken as 0.1 eV. The transitions between bands are smeared by 0.1 eV, and their lifetimes, which would smooth peaks and dips, are left out.", "A reflectance is a flat surface's at normal incidence, and the colour is that of its mirror reflection in daylight. They and ε are means over polarisations. The film is free-standing and has that mean ε, and the sunlight is AM1.5G. The sphere is far smaller than the wavelength, and a value for a range is a mean over photon energy.", "r²SCAN puts the filled d bands of Au too high, so any transitions from them begin too low, in a true metal by some tenths of an eV.", "The lowest plasmon is taken as the first energy at which ε₁ rises through zero with an ε₂ under 2, or under 5 if that zero is sharp. The strongest peak of energy loss can lie far higher. Over 8 eV ε₁ often grazes zero, so the plasmon can be many eV wide, and another zero could have counted. Its energy hasn't been tested against measurement."], "structure": {"cell": {"a": 12.724, "b": 3.716, "c": 8.169, "beta": 97.1}, "sites": [["Pt", "4i", 0.1487, 0, 0.3229], ["Au", "4i", 0.3433, 0, 0.1634], ["Ge", "4i", 0.0997, 0, 0.0215], ["Ge", "4i", 0.2103, 0, 0.6284], ["Ge", "4i", 0.4751, 0, 0.6454]], "relaxed_in": "r²SCAN", "starting_structure": "a calculated one from the Alexandria database"}, "values": {"unscreened_plasma_energy_of_free_electrons_eV": 4.64, "least_unscreened_plasma_energy_over_polarisations_eV": 3.54, "polarisation_of_plasmon_and_onset": "in the direction in which the crystal conducts best", "lowest_plasmon_eV": 16.96, "interband_onset_eV": null, "reflectance_percent": {"450 nm": 58, "550 nm": 60, "633 nm": 61, "650 nm": 61}, "permittivity_at_633_nm": {"ε1": -3.7, "ε2": 25}, "interband_ε2": {"0.5 eV": 76, "0.75 eV": 56, "1 eV": 49, "1.25 eV": 39, "1.5 eV": 27, "2 eV": 24, "3 eV": 17, "5 eV": 6.8}, "plasmonic_quality_−ε1/ε2_at_633_nm": 0.15, "colour_CIELAB": {"L*": 82, "a*": 0, "b*": 1, "C*": 1}, "sunlight_absorbed_by_an_opaque_piece_percent": 35, "daylight_through_a_10_nm_film_percent": 18, "width_of_hyperbolic_range_eV": 0.0, "absorption_of_a_small_sphere_in_water_um2_per_um3": {"400 to 700 nm": 13, "700 to 1350 nm": 4.0}, "mean_interband_ε2_from_800_to_2500_nm": 48}, "ground_state": {"method": "r²SCAN", "program": "dft", "energy_above_hull_meV_per_atom": 68, "magnetic_order": "none"}, "notes_on_the_results": {"notes": ["The free electrons' plasma energy is 4.64 eV (5.6 along b, 4.5 at 47° from a and 3.5 at 40° from c). The plasmon is given for light polarised in the direction in which the crystal conducts best. With the transitions between bands, the lowest plasmon lies at 16.96 eV, where that polarisation's ε₁ rises through zero and ε₂, with the free electrons' part, is 0.92.", "For light polarised in the direction in which the crystal conducts best, the ε₂ of the transitions between bands is already over 1 at 0.3 eV, the lowest energy that is looked at, so no onset is given. A clear window, in which it stays under 1 just above the plasmon, is looked for only where the plasmon lies under 5 eV.", "At 633 nm, by axis, ε is −8.1 + 21i at 38° from c, −6.6 + 26i along b and 3.6 + 26i at 31° from a. Depending on the polarisation, the reflectance runs from 56 to 63%, a contrast of 7 points.", "The absorption of a small sphere of it in water has no strong, clear peak between 0.5 and 5 eV, but rises to 82 μm² per μm³ by 5 eV. The sphere's plasmon needs ε₁ near −3.5 and a small ε₂.", "From 1.47 eV to 2.22 eV, ε₁ is negative for one polarisation and positive for another, and that is the widest of several such stretches. But to count as hyperbolic it has to be larger in size than ε₂ in both, and no such range is 0.05 eV wide. Within that stretch it comes nearest at 1.68 eV, where ε is −13 + 27i at 39° from c and 4.7 + 27i at 32° from a."]}, "run_times": {"this_property": ["r²SCAN single point with independent-particle optics (10 atoms, 384 k-points, 147 bands, k·p interpolation between the k-points): 66 s on 16 vCPUs (AMD EPYC)."]}}